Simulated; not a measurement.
{"material": "amorphous Zr₀.₉Y₀.₁O₁.₉₅ on Si", "family": "amorphous insulators on silicon, germanium and other cubic channels", "design": {"channel": "Si", "host": "Zr", "guest": "Y", "share": 0.1, "nitrogen": 0}, "what": "one periodic stack of amorphous Zr₀.₉Y₀.₁O₁.₉₅ and Si(001), with two interfaces", "formula": "Y4Zr34O90Si88", "method": "A stack is periodic, with two abrupt interfaces on Si(001), and has no native oxide, interlayer, hydrogen or fixed charge. The insulator has just enough extra anions to take the electrons of the faces' cut bonds. The insulator was melted and quenched between the faces by the learned potential PET-MAD, with every mass set to 25 u, under restraints that keep the channel whole, its back bonds free of anions, the anions apart and the film unpolarised. Then r²SCAN relaxed it for up to about eight steps at one k-point, with the channel's inner planes held, and lined up the two sides by the potentials at their atoms. The insulator's edges are medians over 6 cells of the glass alone, which PET-MAD quenched and r²SCAN relaxed. They are from PBE0 with 1/ε∞ of exact exchange, in one snapshot of PET-MAD's zero-point and 300 K vibrations. The channel's edges are HSE06's at r²SCAN's lattice, with the valence edge raised as spin–orbit coupling raises r²SCAN's. The code is our DFT code, but for the channel's lattice and spin–orbit shift and the glass's ε∞, which are VASP's.", "check_against_measurements": {"summary": "This method failed its check, against internal photoemission from one group on 12 channels and photoemission from seven groups on silicon. Between channels, a change in the insulator's conduction edge over the channel's valence edge was 0.68 eV off (root mean square), where 0.5 was allowed and predicting no change gives 0.70. A change of insulator was 0.69 eV off for electrons, against 0.64, and 0.87 for holes, against 0.92. Without silica, both were about twice as far off as predicting no change. Against internal photoemission, the conduction edges of insulators other than silica lay 0.5 eV too low on silicon, on average, and 0.5 eV too high on germanium. Barriers for holes were 0.7 eV too high on average, and Al₂O₃'s and HfO₂'s on silicon 0.9 to 2.3 eV too high. Nine of the alloy channels weren't compared, SiGe among them. The channel's gap, which the barrier for electrons subtracts, is unchecked, as are the density, the permittivity and the bonds.", "properties": {}}, "caveats": ["The potential feels no long-range field, and it sets where the ions near the interface end up, and so the interface's dipole. Melting eight pairs again in r²SCAN moved their mean barriers by up to 0.7 eV, and the standard errors leave that out.", "A stack has a gap if r²SCAN gives it over 0.3 eV at its one k-point. The others are averaged in, and the mean is unsound if they are the majority.", "By our own rule, a cell is partly crystallised if its cations' strongest Bragg peak is over half a perfect crystal's. Glassy ones have 0.15 to 0.4 of it, and some lie between.", "The hybrid's gaps of these glasses can miss those of real films by about 2 eV either way. Silica's is 9.9 eV against a measured 8.9 (Afanas'ev and Stesmans, 2000)."], "why_null": "On silicon, melts by this potential put the conduction edges of Al₂O₃, AlN and ZrO₂ 0.9 to 1.7 eV below those from internal photoemission, so such melts' barriers are left null where the cations are mostly Al or mostly Zr.", "against_photoemission": "This very pair wasn't compared. In the check's ZrO₂ on Si, the insulator's conduction edge over the channel's valence edge is 0.57 eV below the median of 3 series of measurements (whose values span 1.0 eV), and the barrier for holes is 0.30 eV above the median of 3 series of measurements (whose values span 0.6 eV). This design may miss by another amount.", "this_stack": {"electron_barrier_ev": null, "hole_barrier_ev": null, "r2scan_gap_at_one_k_point_ev": 1.073}, "mean_of_all_stacks": {"electron_barrier_ev": null, "hole_barrier_ev": null, "percent_with_a_gap": 100.0}, "partly_crystallised": false, "strongest_bragg_peak_of_the_cations": 0.36, "mean_atom_of_the_channel_faces": {"bonds_to_insulator_anions": 2.0, "bonds_to_insulator_cations": 0.0, "bonds_along_the_face": 0.0, "share_with_under_four_bonds": 0.0}, "largest_force_left_ev_angstrom": 0.063, "quench_ps": 13.8, "structure_from_learned_potential": {"lattice_angstrom": [[10.88, 0.0, 0.0], [0.0, 10.88, 0.0], [0.0, 0.0, 30.975]], "sites_fractional": [["Si", 0.0207, 0.0153, 0.4404], ["Si", 0.2403, 0.2101, 0.4467], ["Si", 0.9924, 0.4645, 0.4411], ["Si", 0.2656, 0.7659, 0.434], ["Si", 0.475, 0.9682, 0.4406], ["Si", 0.7684, 0.27, 0.4383], ["Si", 0.5259, 0.5205, 0.4423], ["Si", 0.7357, 0.7289, 0.4484], ["Si", 0.138, 0.3627, 0.3988], ["Si", 0.3773, 0.1173, 0.3967], ["Si", 0.1244, 0.8779, 0.3933], ["Si", 0.3793, 0.6196, 0.3964], ["Si", 0.6274, 0.3794, 0.395], ["Si", 0.875, 0.1211, 0.3971], ["Si", 0.6301, 0.8677, 0.4], ["Si", 0.8808, 0.6225, 0.4015], ["Si", 0.0019, 0.2481, 0.3529], ["Si", 0.2507, 0.0015, 0.3503], ["Si", 0.9973, 0.7474, 0.3531], ["Si", 0.2514, 0.4958, 0.353], ["Si", 0.4995, 0.2501, 0.353], ["Si", 0.7483, 0.997, 0.3535], ["Si", 0.5028, 0.7495, 0.3526], ["Si", 0.7546, 0.505, 0.3524], ["Si", 0.125, 0.125, 0.3073], ["Si", 0.375, 0.375, 0.3073], ["Si", 0.125, 0.625, 0.3073], ["Si", 0.375, 0.875, 0.3073], ["Si", 0.625, 0.125, 0.3073], ["Si", 0.875, 0.375, 0.3073], ["Si", 0.625, 0.625, 0.3073], ["Si", 0.875, 0.875, 0.3073], ["Si", 0.0, 0.0, 0.2634], ["Si", 0.25, 0.25, 0.2634], ["Si", 0.0, 0.5, 0.2634], ["Si", 0.25, 0.75, 0.2634], ["Si", 0.5, 0.0, 0.2634], ["Si", 0.75, 0.25, 0.2634], ["Si", 0.5, 0.5, 0.2634], ["Si", 0.75, 0.75, 0.2634], ["Si", 0.125, 0.375, 0.2195], ["Si", 0.375, 0.125, 0.2195], ["Si", 0.125, 0.875, 0.2195], ["Si", 0.375, 0.625, 0.2195], ["Si", 0.625, 0.375, 0.2195], ["Si", 0.875, 0.125, 0.2195], ["Si", 0.625, 0.875, 0.2195], ["Si", 0.875, 0.625, 0.2195], ["Si", 0.0, 0.25, 0.1756], ["Si", 0.25, 0.0, 0.1756], ["Si", 0.0, 0.75, 0.1756], ["Si", 0.25, 0.5, 0.1756], ["Si", 0.5, 0.25, 0.1756], ["Si", 0.75, 0.0, 0.1756], ["Si", 0.5, 0.75, 0.1756], ["Si", 0.75, 0.5, 0.1756], ["Si", 0.125, 0.125, 0.1317], ["Si", 0.375, 0.375, 0.1317], ["Si", 0.125, 0.625, 0.1317], ["Si", 0.375, 0.875, 0.1317], ["Si", 0.625, 0.125, 0.1317], ["Si", 0.875, 0.375, 0.1317], ["Si", 0.625, 0.625, 0.1317], ["Si", 0.875, 0.875, 0.1317], ["Si", 0.995, 0.0072, 0.086], ["Si", 0.2456, 0.2511, 0.0887], ["Si", 0.9975, 0.5059, 0.0885], ["Si", 0.2493, 0.7454, 0.088], ["Si", 0.5008, 0.0008, 0.0879], ["Si", 0.7449, 0.2538, 0.0849], ["Si", 0.4966, 0.504, 0.0852], ["Si", 0.7462, 0.7523, 0.0881], ["Si", 0.1188, 0.377, 0.0462], ["Si", 0.3708, 0.1249, 0.046], ["Si", 0.1235, 0.8718, 0.0469], ["Si", 0.3627, 0.6216, 0.0394], ["Si", 0.6214, 0.3836, 0.0389], ["Si", 0.8654, 0.1289, 0.0382], ["Si", 0.6228, 0.8752, 0.0429], ["Si", 0.8726, 0.6317, 0.0446], ["Si", 0.9706, 0.2879, 0.0006], ["Si", 0.2652, 0.9765, 0.0052], ["Si", 0.9779, 0.7776, 0.002], ["Si", 0.2574, 0.4654, 0.9966], ["Si", 0.4732, 0.2637, 0.0009], ["Si", 0.7596, 0.9776, 0.9941], ["Si", 0.4743, 0.7703, 0.0009], ["Si", 0.7664, 0.5033, 0.996], ["Zr", 0.0416, 0.6748, 0.6146], ["O", 0.694, 0.7697, 0.6691], ["Zr", 0.6354, 0.3812, 0.5236], ["O", 0.3688, 0.3659, 0.9889], ["O", 0.935, 0.0116, 0.8874], ["O", 0.1441, 0.0609, 0.6239], ["O", 0.8748, 0.5128, 0.789], ["O", 0.636, 0.0352, 0.7536], ["O", 0.02, 0.7905, 0.5594], ["Zr", 0.1664, 0.3827, 0.794], ["O", 0.0133, 0.3478, 0.8386], ["O", 0.2244, 0.7736, 0.6105], ["O", 0.4303, 0.5149, 0.6739], ["Y", 0.4898, 0.9791, 0.9218], ["O", 0.2634, 0.9454, 0.5454], ["O", 0.3432, 0.6435, 0.5524], ["Zr", 0.9135, 0.6664, 0.9069], ["Zr", 0.7687, 0.406, 0.6303], ["Zr", 0.2463, 0.1829, 0.6694], ["O", 0.9708, 0.7811, 0.6585], ["O", 0.7424, 0.8472, 0.8147], ["Zr", 0.0977, 0.4642, 0.7018], ["O", 0.7952, 0.4651, 0.5258], ["O", 0.5835, 0.003, 0.672], ["O", 0.4753, 0.7294, 0.6371], ["O", 0.4866, 0.4557, 0.4892], ["O", 0.0224, 0.7257, 0.9554], ["O", 0.0522, 0.4833, 0.4889], ["O", 0.1693, 0.5707, 0.6516], ["Zr", 0.6163, 0.6612, 0.9018], ["O", 0.7285, 0.3354, 0.8013], ["O", 0.566, 0.8447, 0.8763], ["O", 0.126, 0.1156, 0.4558], ["O", 0.3313, 0.0302, 0.8835], ["Zr", 0.8172, 0.9736, 0.7623], ["O", 0.3025, 0.2347, 0.4951], ["O", 0.3509, 0.4285, 0.5926], ["Zr", 0.4191, 0.4575, 0.846], ["O", 0.7671, 0.3017, 0.8908], ["O", 0.3886, 0.9131, 0.7906], ["Y", 0.9975, 0.1422, 0.8287], ["O", 0.0406, 0.2665, 0.9558], ["O", 0.5365, 0.4576, 0.9019], ["O", 0.4938, 0.628, 0.845], ["Zr", 0.3379, 0.6048, 0.6186], ["Zr", 0.4782, 0.2977, 0.6104], ["O", 0.7429, 0.5753, 0.9502], ["O", 0.1213, 0.5722, 0.5618], ["O", 0.5232, 0.7279, 0.9537], ["O", 0.3701, 0.8631, 0.4522], ["O", 0.4999, 0.029, 0.488], ["Zr", 0.6725, 0.1621, 0.6895], ["Zr", 0.4336, 0.3796, 0.7237], ["Zr", 0.8408, 0.4216, 0.8477], ["Zr", 0.9849, 0.1818, 0.7111], ["O", 0.138, 0.9842, 0.8367], ["Zr", 0.6131, 0.1826, 0.7998], ["O", 0.5013, 0.2857, 0.8438], ["O", 0.4404, 0.2432, 0.6747], ["O", 0.8636, 0.3898, 0.99], ["Y", 0.5384, 0.7853, 0.8055], ["O", 0.964, 0.9526, 0.4825], ["O", 0.3391, 0.9982, 0.6775], ["Y", 0.2601, 0.4462, 0.5276], ["O", 0.4671, 0.9656, 0.5875], ["O", 0.1989, 0.7102, 0.4769], ["O", 0.5155, 0.1959, 0.9553], ["Zr", 0.2069, 0.764, 0.5378], ["O", 0.7, 0.2488, 0.4844], ["O", 0.1931, 0.0162, 0.9621], ["O", 0.3397, 0.1652, 0.5999], ["O", 0.9057, 0.8084, 0.7502], ["Zr", 0.8577, 0.6939, 0.8022], ["Zr", 0.4572, 0.9783, 0.7283], ["Zr", 0.5953, 0.2778, 0.9015], ["O", 0.956, 0.4853, 0.9016], ["O", 0.1042, 0.317, 0.5532], ["Zr", 0.8484, 0.7051, 0.6962], ["O", 0.8135, 0.3115, 0.6929], ["O", 0.6293, 0.6225, 0.4574], ["O", 0.3607, 0.4117, 0.7856], ["O", 0.7254, 0.6532, 0.7491], ["O", 0.9244, 0.5377, 0.7034], ["Zr", 0.7555, 0.961, 0.8761], ["O", 0.9671, 0.0708, 0.7662], ["O", 0.1951, 0.4816, 0.9498], ["O", 0.7368, 0.8847, 0.5816], ["O", 0.934, 0.0582, 0.5636], ["O", 0.7719, 0.7865, 0.906], ["O", 0.978, 0.7169, 0.8501], ["O", 0.8842, 0.3621, 0.4478], ["O", 0.8774, 0.885, 0.9904], ["Zr", 0.4028, 0.0955, 0.5362], ["O", 0.1309, 0.19, 0.8869], ["Zr", 0.1297, 0.0205, 0.9015], ["O", 0.6979, 0.9996, 0.9464], ["Zr", 0.0306, 0.1848, 0.5905], ["O", 0.2508, 0.3445, 0.7093], ["O", 0.7032, 0.5271, 0.6766], ["Zr", 0.9645, 0.4523, 0.5498], ["O", 0.904, 0.5468, 0.6074], ["O", 0.3843, 0.8916, 0.9855], ["O", 0.0242, 0.3268, 0.7479], ["O", 0.8889, 0.3114, 0.592], ["O", 0.0683, 0.2703, 0.6565], ["Zr", 0.561, 0.6476, 0.6952], ["Zr", 0.8787, 0.8959, 0.5374], ["O", 0.5578, 0.5089, 0.7447], ["Zr", 0.6023, 0.8778, 0.6221], ["O", 0.5065, 0.7966, 0.7324], ["Zr", 0.29, 0.9507, 0.6141], ["O", 0.2405, 0.4342, 0.8595], ["O", 0.5227, 0.2352, 0.5499], ["O", 0.7805, 0.7861, 0.4934], ["O", 0.6566, 0.2452, 0.6332], ["O", 0.4342, 0.1342, 0.7724], ["O", 0.1492, 0.1063, 0.7137], ["O", 0.194, 0.202, 0.8012], ["O", 0.6066, 0.2797, 0.7369], ["O", 0.619, 0.4311, 0.5894], ["Zr", 0.3015, 0.0594, 0.8193], ["O", 0.6049, 0.093, 0.8731], ["Zr", 0.7482, 0.4492, 0.7414], ["Zr", 0.1034, 0.3732, 0.9062], ["O", 0.829, 0.0643, 0.701], ["O", 0.1513, 0.5339, 0.7557], ["O", 0.7819, 0.0829, 0.8185], ["O", 0.7599, 0.5929, 0.8585]]}, "structure_after_r2scan": {"lattice_angstrom": [[10.88, 0.0, 0.0], [0.0, 10.88, 0.0], [0.0, 0.0, 30.975]], "sites_fractional": [["Si", 0.0231, 0.016, 0.4389], ["Si", 0.2414, 0.2117, 0.4449], ["Si", 0.994, 0.4656, 0.4398], ["Si", 0.2672, 0.7674, 0.4326], ["Si", 0.4756, 0.9705, 0.4387], ["Si", 0.7703, 0.2721, 0.4371], ["Si", 0.5278, 0.5228, 0.441], ["Si", 0.7373, 0.7306, 0.4464], ["Si", 0.1396, 0.3646, 0.3982], ["Si", 0.3787, 0.1195, 0.3958], ["Si", 0.125, 0.8779, 0.3926], ["Si", 0.3797, 0.6199, 0.3958], ["Si", 0.6286, 0.3806, 0.3947], ["Si", 0.8753, 0.1211, 0.397], ["Si", 0.6316, 0.8695, 0.3994], ["Si", 0.8824, 0.6233, 0.4014], ["Si", 0.0023, 0.2484, 0.3526], ["Si", 0.2514, 0.002, 0.3499], ["Si", 0.9977, 0.7476, 0.3525], ["Si", 0.2519, 0.4966, 0.3523], ["Si", 0.5008, 0.2516, 0.3524], ["Si", 0.7492, 0.9979, 0.3528], ["Si", 0.5037, 0.7507, 0.3523], ["Si", 0.7558, 0.506, 0.3521], ["Si", 0.125, 0.125, 0.3073], ["Si", 0.375, 0.375, 0.3073], ["Si", 0.125, 0.625, 0.3073], ["Si", 0.375, 0.875, 0.3073], ["Si", 0.625, 0.125, 0.3073], ["Si", 0.875, 0.375, 0.3073], ["Si", 0.625, 0.625, 0.3073], ["Si", 0.875, 0.875, 0.3073], ["Si", 0.0, 0.0, 0.2634], ["Si", 0.25, 0.25, 0.2634], ["Si", 0.0, 0.5, 0.2634], ["Si", 0.25, 0.75, 0.2634], ["Si", 0.5, 0.0, 0.2634], ["Si", 0.75, 0.25, 0.2634], ["Si", 0.5, 0.5, 0.2634], ["Si", 0.75, 0.75, 0.2634], ["Si", 0.125, 0.375, 0.2195], ["Si", 0.375, 0.125, 0.2195], ["Si", 0.125, 0.875, 0.2195], ["Si", 0.375, 0.625, 0.2195], ["Si", 0.625, 0.375, 0.2195], ["Si", 0.875, 0.125, 0.2195], ["Si", 0.625, 0.875, 0.2195], ["Si", 0.875, 0.625, 0.2195], ["Si", 0.0, 0.25, 0.1756], ["Si", 0.25, 0.0, 0.1756], ["Si", 0.0, 0.75, 0.1756], ["Si", 0.25, 0.5, 0.1756], ["Si", 0.5, 0.25, 0.1756], ["Si", 0.75, 0.0, 0.1756], ["Si", 0.5, 0.75, 0.1756], ["Si", 0.75, 0.5, 0.1756], ["Si", 0.125, 0.125, 0.1317], ["Si", 0.375, 0.375, 0.1317], ["Si", 0.125, 0.625, 0.1317], ["Si", 0.375, 0.875, 0.1317], ["Si", 0.625, 0.125, 0.1317], ["Si", 0.875, 0.375, 0.1317], ["Si", 0.625, 0.625, 0.1317], ["Si", 0.875, 0.875, 0.1317], ["Si", 0.9947, 0.0068, 0.086], ["Si", 0.2457, 0.251, 0.0886], ["Si", 0.9984, 0.5053, 0.0881], ["Si", 0.2492, 0.745, 0.0878], ["Si", 0.5011, 0.0006, 0.0877], ["Si", 0.7453, 0.2538, 0.0845], ["Si", 0.4968, 0.503, 0.0849], ["Si", 0.747, 0.7521, 0.0876], ["Si", 0.119, 0.3756, 0.0454], ["Si", 0.3711, 0.125, 0.0457], ["Si", 0.1231, 0.8719, 0.0467], ["Si", 0.3625, 0.62, 0.0388], ["Si", 0.6214, 0.3831, 0.0379], ["Si", 0.8659, 0.1283, 0.0376], ["Si", 0.6228, 0.8751, 0.0421], ["Si", 0.8737, 0.6312, 0.0437], ["Si", 0.9707, 0.287, 0.9999], ["Si", 0.2653, 0.9768, 0.0053], ["Si", 0.979, 0.7778, 0.0014], ["Si", 0.2583, 0.4631, 0.9962], ["Si", 0.4724, 0.2629, 0.0002], ["Si", 0.761, 0.9766, 0.9936], ["Si", 0.474, 0.7701, 0.0008], ["Si", 0.7682, 0.5022, 0.9952], ["Zr", 0.0423, 0.6771, 0.6138], ["O", 0.6963, 0.7719, 0.6684], ["Zr", 0.6363, 0.382, 0.5221], ["O", 0.3679, 0.3627, 0.9853], ["O", 0.9356, 0.0104, 0.8861], ["O", 0.1475, 0.0642, 0.6229], ["O", 0.8773, 0.515, 0.7884], ["O", 0.6376, 0.0397, 0.7525], ["O", 0.0202, 0.7924, 0.5589], ["Zr", 0.1668, 0.3817, 0.7941], ["O", 0.0128, 0.3457, 0.8376], ["O", 0.2255, 0.7759, 0.6099], ["O", 0.4292, 0.5197, 0.6746], ["Y", 0.4904, 0.978, 0.9225], ["O", 0.2656, 0.9477, 0.5448], ["O", 0.3416, 0.6443, 0.552], ["Zr", 0.9136, 0.6671, 0.9075], ["Zr", 0.7714, 0.4089, 0.6294], ["Zr", 0.249, 0.1846, 0.6689], ["O", 0.9701, 0.7834, 0.6573], ["O", 0.7413, 0.8487, 0.8134], ["Zr", 0.0989, 0.464, 0.701], ["O", 0.7969, 0.4659, 0.524], ["O", 0.5864, 0.007, 0.6709], ["O", 0.4775, 0.7313, 0.6363], ["O", 0.488, 0.4583, 0.4881], ["O", 0.0253, 0.7274, 0.9542], ["O", 0.0545, 0.485, 0.4878], ["O", 0.1695, 0.5717, 0.6506], ["Zr", 0.6159, 0.6614, 0.9016], ["O", 0.7356, 0.3335, 0.799], ["O", 0.5668, 0.8463, 0.8756], ["O", 0.1274, 0.1171, 0.4542], ["O", 0.3318, 0.0261, 0.8831], ["Zr", 0.8172, 0.9749, 0.7616], ["O", 0.3031, 0.2359, 0.4938], ["O", 0.3557, 0.4312, 0.5921], ["Zr", 0.4187, 0.4589, 0.8463], ["O", 0.7675, 0.2995, 0.8882], ["O", 0.3862, 0.9133, 0.7893], ["Y", 0.9977, 0.1403, 0.8287], ["O", 0.0389, 0.2636, 0.9544], ["O", 0.5378, 0.458, 0.9015], ["O", 0.492, 0.6295, 0.8452], ["Zr", 0.3398, 0.6073, 0.6183], ["Zr", 0.4814, 0.299, 0.6097], ["O", 0.7449, 0.575, 0.9489], ["O", 0.1207, 0.5752, 0.5607], ["O", 0.5225, 0.7311, 0.9525], ["O", 0.371, 0.8656, 0.45], ["O", 0.4985, 0.0311, 0.4866], ["Zr", 0.6729, 0.1665, 0.6893], ["Zr", 0.435, 0.3832, 0.7237], ["Zr", 0.8418, 0.423, 0.8467], ["Zr", 0.9867, 0.1816, 0.7106], ["O", 0.1381, 0.9839, 0.836], ["Zr", 0.6161, 0.1841, 0.8004], ["O", 0.507, 0.2901, 0.8431], ["O", 0.4435, 0.2463, 0.6743], ["O", 0.8651, 0.3893, 0.9872], ["Y", 0.5359, 0.7868, 0.8059], ["O", 0.9704, 0.9519, 0.4816], ["O", 0.3426, 0.9998, 0.6768], ["Y", 0.261, 0.4484, 0.527], ["O", 0.4692, 0.9675, 0.587], ["O", 0.2016, 0.7136, 0.4763], ["O", 0.5157, 0.1927, 0.9546], ["Zr", 0.2065, 0.7663, 0.537], ["O", 0.7018, 0.2499, 0.4833], ["O", 0.1938, 0.0166, 0.9618], ["O", 0.3421, 0.1673, 0.5996], ["O", 0.9055, 0.8098, 0.7497], ["Zr", 0.857, 0.6956, 0.8022], ["Zr", 0.4597, 0.9807, 0.7281], ["Zr", 0.597, 0.2783, 0.9018], ["O", 0.9572, 0.4866, 0.8997], ["O", 0.1065, 0.3198, 0.5521], ["Zr", 0.85, 0.7068, 0.6958], ["O", 0.8144, 0.3141, 0.6921], ["O", 0.63, 0.6254, 0.4562], ["O", 0.3614, 0.4134, 0.7855], ["O", 0.7284, 0.6529, 0.7479], ["O", 0.9259, 0.5386, 0.7017], ["Zr", 0.7558, 0.9618, 0.8766], ["O", 0.968, 0.0713, 0.7655], ["O", 0.1931, 0.4817, 0.9494], ["O", 0.7386, 0.8871, 0.5806], ["O", 0.9372, 0.062, 0.5617], ["O", 0.7715, 0.786, 0.9049], ["O", 0.9755, 0.718, 0.8501], ["O", 0.8873, 0.3619, 0.4472], ["O", 0.8778, 0.8831, 0.9877], ["Zr", 0.4027, 0.0979, 0.5345], ["O", 0.1333, 0.1897, 0.8858], ["Zr", 0.1317, 0.0206, 0.9016], ["O", 0.7006, 0.0003, 0.9451], ["Zr", 0.0331, 0.1875, 0.5893], ["O", 0.2534, 0.3462, 0.7081], ["O", 0.7023, 0.5287, 0.6754], ["Zr", 0.9654, 0.455, 0.5482], ["O", 0.9042, 0.5502, 0.6056], ["O", 0.3828, 0.8905, 0.9848], ["O", 0.0264, 0.3272, 0.7467], ["O", 0.8916, 0.3139, 0.5911], ["O", 0.0705, 0.2722, 0.6562], ["Zr", 0.5628, 0.6503, 0.6951], ["Zr", 0.8803, 0.8984, 0.5357], ["O", 0.5592, 0.5128, 0.7447], ["Zr", 0.6054, 0.8803, 0.6213], ["O", 0.5102, 0.7999, 0.732], ["Zr", 0.2931, 0.953, 0.6136], ["O", 0.24, 0.4324, 0.8589], ["O", 0.5235, 0.2369, 0.5489], ["O", 0.7832, 0.7894, 0.4915], ["O", 0.6592, 0.2466, 0.6323], ["O", 0.4366, 0.1343, 0.7726], ["O", 0.1517, 0.1072, 0.7128], ["O", 0.1954, 0.2017, 0.8002], ["O", 0.6067, 0.2839, 0.7366], ["O", 0.6225, 0.4321, 0.5884], ["Zr", 0.301, 0.0575, 0.8191], ["O", 0.6043, 0.0946, 0.8721], ["Zr", 0.7497, 0.4511, 0.7406], ["Zr", 0.1033, 0.3726, 0.9065], ["O", 0.8295, 0.0676, 0.7006], ["O", 0.153, 0.5322, 0.755], ["O", 0.7835, 0.0829, 0.8181], ["O", 0.7579, 0.5932, 0.857]]}, "definitions": "The barrier for holes is the channel's valence edge less the insulator's, and that for electrons is the insulator's conduction edge less the channel's. By our own rule, the glass's valence edge passes over one filled level for every 20 anions, which in oxides usually puts it 0.2 to 0.7 eV under the highest, and with nitrogen can put it further. Its conduction edge passes over up to as many empty levels that are spread over fewer than ten atoms.", "run_times": ["r²SCAN and HSE06 on the channel's crystal in our DFT code (8 atoms): 26 s on 16 vCPUs (Intel Xeon).", "melt, quench and vibrations of the glass with PET-MAD, 6 runs (103 atoms): 875 to 2,463 s each on 4 vCPUs (AMD EPYC, Intel Xeon).", "r²SCAN relaxation of the glass in our DFT code, 6 runs (103 atoms): 186 to 377 s each on 16 vCPUs (AMD EPYC).", "levels of the glass in our DFT code, once with HSE06 and twice with dielectric-dependent PBE0, 6 runs (103 atoms): 260 to 349 s each on 16 vCPUs (AMD EPYC, Intel Xeon).", "melt and quench of the insulator on the channel with PET-MAD, 10 runs (216 atoms): 528 to 1,448 s each on 16 vCPUs (AMD EPYC, Intel Xeon).", "r²SCAN relaxation of the stack in our DFT code, 10 runs (216 atoms): 92 to 184 s each on 16 vCPUs (AMD EPYC, Intel Xeon)."]}